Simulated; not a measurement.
{"formula": "Ba2Ta2O7", "space_group": "C2/m", "property": "spin–orbit splittings at the band edges", "method": {"name": "r²SCAN with spin–orbit coupling", "program": "dft", "known_error": "In our tests on 11 semiconductors with no atom heavier than tellurium, r²SCAN's split-off energies were typically 5% under the measured ones (in Carrier and Wei, arXiv:cond-mat/0403409), while its gaps are usually too narrow, and its spin splittings have had only one test against measurement (Sakano et al., arXiv:1205.3005)."}, "notes": ["The bands, and so the gap, were made self-consistent with spin–orbit coupling, with no atom moved.", "The crystal has an inversion, which with time reversal keeps every level twofold, so no band's spins are split.", "Coordinates of k are in the reciprocal axes of the conventional cell.", "The remaining notes are on the crystal's structure and ground state.", "In a wide-gap oxide of Ti, V, Nb, Ta, Mo or W, the gap in r²SCAN is typically 0 to 15% below the measured edge of absorption, by our tests."], "values": {"r²SCAN_gap_without_the_coupling_eV": 4.71, "r²SCAN_gap_with_the_coupling_eV": 4.7, "valence_top_at": "near k = (0, 0.42, 0)", "conduction_bottom_at": "Γ", "valence_spin_splitting_meV": 0, "valence_spin_splitting_coefficient_α_eV_Å": 0, "conduction_spin_splitting_meV": 0, "conduction_spin_splitting_coefficient_α_eV_Å": 0}, "structure": {"cell": {"a": 7.961, "b": 10.555, "c": 5.474, "beta": 101.68}, "sites": [["Ba", "4g", 0, 0.304, 0], ["Ta", "4i", 0.2229, 0, 0.4143], ["O", "2c", 0, 0, 0.5], ["O", "4i", 0.3858, 0, 0.7038], ["O", "8j", 0.2396, 0.1428, 0.2298]], "relaxed_in": "r²SCAN", "starting_structure": "a calculated one from the Alexandria database"}, "ground_state": {"method": "r²SCAN", "program": "dft", "energy_above_hull_meV_per_atom": 145, "magnetic_order": "none"}, "notes_on_the_results": {"notes": ["Without the coupling, neither edge is a threefold level that lies clear of the other bands, so no split-off energy is given.", "The remaining notes are on the crystal's structure and ground state.", "Another structure of this formula, one from the Materials Project in space group Cmcm, lies 132 meV per atom below the crystal."]}, "run_times": {"this_property": ["r²SCAN+SOC single point with band energies (11 atoms, 48 k-points, with a search for the band edges over many further k-points): 13 s on 16 vCPUs (AMD EPYC)."]}}